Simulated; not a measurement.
{"material": "amorphous Ta₆₄Zr₂₆Al₁₀ oxide", "family": "optical oxide films and glasses", "design": {"base": "Ta", "second": "Al", "second_percent": 10, "third": "Zr", "third_percent": 26, "fourth": null, "fourth_percent": 0}, "nominal_atomic_percent": {"Al": 3.06, "O": 69.42, "Ta": 19.57, "Zr": 7.95}, "method": "One cell of this glass, which learned potentials quenched from the melt and DFT then relaxed. One cell's values scatter about the glass's. Springs kept the hot anions from pairing. So fast a quench leaves more disorder than a real glass has, and the composition may really crystallise or unmix. VASP then calculated the cells in r²SCAN+rVV10 at one k-point, without spin. A learned potential proposes how the ions follow a strain or a field, and directions in which it slides are pinned. That can leave one cell's modulus a fifth too high. The moduli are Voigt's averages, an upper bound. Neighbours are counted within 1.32 times the cation's usual distance to its three nearest anions, and their means are over the cations. The mean bond length averages each kind of bond's median. The formation energy is from the elements' crystals and molecules, with no correction. The electrons' responses are plain r²SCAN's. The spectrum is of independent electrons on a finer mesh, with the empty bands raised by HSE06's shift. Tauc's line is fitted where α is 30,000 to 200,000 per cm, and no gap is given where it ends well below the cells' lowest transitions. The index is at 633 nm, from ε∞ in a finite field, with that spectrum's dispersion.", "check_against_measurements": {"summary": "Against measurements on dense films and bulk glasses of oxides and oxynitrides, this method's mean error, and its root-mean-square error in a change, were: density 1% low and 5% (45 cases); Young's modulus 18% low and 21% (29 cases); index 1% high and 3% (34 cases); dielectric constant κ 3% low and 37% (76 cases); Tauc gap 13% low and 23% (31 cases, and 1 with no value). Over amorphous materials of all sorts, they were 1% high and 2% for 50 bond lengths, and 1% high and 13% for 53 coordination numbers. No formation energy or thermal conductivity was compared.", "properties": {"density": {"bar": "met", "least_change_taken_as_resolved": "12%"}, "Young's modulus": {"bar": "missed, with an error in a change of 21% (23% among films), against a bar of 11% and 64% for predicting no change", "least_change_taken_as_resolved": "26%"}, "refractive index": {"bar": "missed, with an error in a change of 4.1% among films, against a bar of 3.5% and 19% for predicting no change", "least_change_taken_as_resolved": "7%"}, "dielectric constant κ": {"bar": "missed, with an error in a change of 37% (45% among films), against a bar of 15% and 90% for predicting no change", "least_change_taken_as_resolved": "57%"}, "Tauc gap": {"bar": "missed, with an error in a change of 23%, against a bar of 9% and 39% for predicting no change", "least_change_taken_as_resolved": "26%"}, "mean bond length": {"bar": "missed, with an error in a change of 2.7% among films, against a bar of 2% and 22% for predicting no change", "least_change_taken_as_resolved": "4%"}, "mean coordination number": {"bar": "missed, with an error in a change of 13% (15% among films), against a bar of 10% and 69% for predicting no change", "least_change_taken_as_resolved": "17%"}}}, "atoms_in_the_cell": {"Al": 3, "O": 71, "Ta": 21, "Zr": 7}, "density_g_per_cm3": 6.952, "youngs_modulus_gpa": 102.006, "mean_coordination": 5.806, "mean_bond_length_angstrom": 1.996, "formation_energy_ev_per_atom": -3.175, "bulk_modulus_gpa": 77.466, "shear_modulus_gpa": 39.829, "failures": [], "structure_from_the_learned_potential": {"cubic_cell_side_angstrom": 11.091, "positions_angstrom": {"Al": [[0.845, 0.35, 6.804], [1.815, 10.553, 0.354], [8.183, 7.157, 10.639]], "O": [[2.068, 4.115, 6.795], [7.501, 10.015, 1.141], [3.082, 6.849, 2.504], [9.291, 6.203, 2.742], [6.346, 4.67, 9.297], [0.378, 10.022, 5.755], [5.031, 10.151, 3.05], [4.12, 7.938, 8.985], [5.041, 5.874, 7.461], [8.837, 5.886, 9.481], [5.128, 10.256, 7.61], [6.533, 7.098, 2.497], [0.059, 7.087, 6.12], [2.346, 6.383, 5.337], [5.681, 10.184, 10.135], [7.589, 5.707, 0.54], [4.101, 2.478, 7.214], [9.427, 7.814, 0.687], [9.397, 3.037, 9.285], [6.504, 7.386, 9.919], [6.105, 0.594, 5.604], [5.816, 8.414, 4.847], [4.676, 6.122, 4.339], [3.078, 9.305, 4.113], [1.668, 8.566, 7.883], [3.49, 3.587, 4.564], [3.739, 4.511, 8.904], [4.101, 6.014, 0.014], [10.788, 0.466, 8.081], [4.035, 2.805, 0.228], [1.404, 1.236, 11.088], [8.325, 8.966, 9.907], [0.565, 2.871, 2.018], [0.462, 6.087, 1.674], [3.64, 10.846, 0.95], [8.406, 2.499, 6.017], [6.608, 8.118, 7.36], [7.249, 5.704, 4.449], [2.508, 9.924, 9.875], [6.587, 2.272, 7.991], [8.694, 10.962, 5.619], [1.545, 10.517, 2.161], [7.718, 10.814, 8.102], [3.574, 8.744, 6.406], [0.299, 5.348, 7.971], [0.204, 9.804, 10.722], [10.088, 4.603, 5.836], [6.119, 4.089, 2.325], [8.078, 5.873, 6.729], [1.733, 4.281, 10.938], [10.119, 9.717, 2.081], [9.18, 8.383, 4.07], [1.151, 2.788, 8.95], [1.16, 1.774, 5.827], [7.066, 2.85, 10.955], [0.982, 4.743, 4.078], [4.982, 8.506, 1.109], [10.55, 7.743, 9.194], [5.88, 1.051, 1.653], [9.152, 8.515, 7.045], [9.452, 0.589, 10.932], [2.797, 4.499, 2.037], [0.723, 8.029, 3.664], [9.495, 4.031, 0.723], [8.752, 3.938, 3.552], [1.851, 8.01, 0.492], [1.769, 6.377, 9.812], [2.504, 0.032, 7.309], [3.016, 1.799, 2.511], [6.308, 4.147, 6.144], [3.549, 0.686, 4.793]], "Ta": [[2.963, 2.25, 5.764], [5.444, 3.796, 7.788], [0.787, 5.253, 5.947], [2.251, 6.142, 0.734], [5.68, 2.75, 1.064], [8.262, 4.292, 5.415], [4.971, 6.352, 9.469], [3.389, 9.655, 8.183], [3.159, 11.002, 2.865], [9.632, 9.414, 5.553], [10.346, 7.859, 2.549], [1.106, 8.294, 9.731], [9.28, 9.905, 0.394], [7.428, 1.044, 6.751], [5.61, 10.234, 0.935], [8.356, 4.165, 10.331], [2.162, 2.693, 1.057], [3.053, 5.299, 3.791], [6.765, 9.324, 8.762], [7.447, 5.545, 2.484], [1.823, 4.481, 8.9]], "Zr": [[9.734, 6.633, 7.712], [4.824, 10.066, 5.401], [10.537, 4.436, 2.44], [6.17, 6.643, 5.978], [4.775, 7.953, 3.033], [10.755, 1.525, 9.671], [1.746, 8.358, 5.487]]}}, "structure_relaxed_by_dft": {"cubic_cell_side_angstrom": 11.054, "positions_angstrom": {"Al": [[0.823, 0.361, 6.793], [1.794, 10.521, 0.365], [8.17, 7.141, 10.605]], "O": [[2.076, 4.086, 6.78], [7.466, 9.954, 1.161], [3.061, 6.798, 2.497], [9.244, 6.138, 2.729], [6.331, 4.675, 9.292], [0.418, 9.995, 5.743], [5.029, 10.14, 3.048], [4.159, 7.963, 8.937], [5.037, 5.839, 7.44], [8.808, 5.877, 9.44], [5.158, 10.263, 7.581], [6.501, 7.084, 2.473], [0.091, 7.085, 6.136], [2.375, 6.359, 5.338], [5.634, 10.183, 10.101], [7.582, 5.684, 0.535], [4.102, 2.448, 7.228], [9.418, 7.771, 0.688], [9.34, 3.015, 9.22], [6.49, 7.382, 9.907], [6.123, 0.653, 5.587], [5.821, 8.398, 4.83], [4.674, 6.109, 4.337], [3.089, 9.228, 4.051], [1.703, 8.568, 7.851], [3.498, 3.532, 4.564], [3.729, 4.494, 8.884], [4.072, 5.998, 0.006], [10.709, 0.453, 8.055], [4.001, 2.766, 0.152], [1.388, 1.229, 11.045], [8.305, 8.938, 9.893], [0.574, 2.838, 2.03], [0.454, 6.051, 1.685], [3.598, 10.78, 0.961], [8.462, 2.494, 6.066], [6.593, 8.067, 7.343], [7.239, 5.694, 4.433], [2.489, 9.908, 9.844], [6.597, 2.267, 8.004], [8.69, 10.905, 5.591], [1.492, 10.528, 2.171], [7.725, 10.761, 8.107], [3.591, 8.804, 6.376], [0.264, 5.303, 7.922], [0.19, 9.788, 10.691], [10.076, 4.631, 5.671], [5.998, 4.108, 2.325], [8.054, 5.806, 6.717], [1.702, 4.277, 10.901], [10.074, 9.672, 2.101], [9.086, 8.307, 4.033], [1.136, 2.764, 8.918], [1.113, 1.781, 5.797], [7.04, 2.858, 10.961], [1.048, 4.746, 4.039], [4.936, 8.479, 1.109], [10.513, 7.742, 9.142], [5.848, 1.048, 1.645], [9.118, 8.498, 6.984], [9.4, 0.611, 10.936], [2.825, 4.461, 1.998], [0.687, 8.007, 3.704], [9.521, 4.018, 0.692], [8.642, 3.867, 3.493], [1.835, 8.001, 0.496], [1.754, 6.362, 9.757], [2.499, 0.128, 7.316], [3.056, 1.804, 2.491], [6.286, 4.093, 6.106], [3.51, 0.658, 4.789]], "Ta": [[2.929, 2.228, 5.798], [5.431, 3.77, 7.772], [0.801, 5.256, 5.922], [2.226, 6.118, 0.733], [5.612, 2.747, 1.063], [8.231, 4.255, 5.383], [4.962, 6.332, 9.433], [3.401, 9.685, 8.16], [3.123, 10.959, 2.873], [9.636, 9.361, 5.477], [10.293, 7.797, 2.545], [1.105, 8.283, 9.693], [9.249, 9.877, 0.403], [7.457, 1.036, 6.765], [5.586, 10.208, 0.944], [8.324, 4.154, 10.294], [2.163, 2.682, 1.046], [3.063, 5.238, 3.77], [6.712, 9.281, 8.742], [7.375, 5.505, 2.473], [1.806, 4.462, 8.866]], "Zr": [[9.678, 6.633, 7.678], [4.877, 10.083, 5.353], [10.473, 4.378, 2.46], [6.148, 6.615, 5.937], [4.74, 7.928, 3.028], [10.694, 1.518, 9.648], [1.774, 8.334, 5.475]]}}, "run_times": ["melt and quench on the learned potential PET-MAD-S 1.6 (with VASP's single points, to correct its pressure), 6 runs (98 to 102 atoms): 7,141 to 7,590 s each on 4 vCPUs (AMD EPYC).", "r²SCAN+rVV10 relaxation in VASP, 6 runs (98 to 102 atoms): 334 to 824 s each on 16 vCPUs (AMD EPYC, Intel Xeon).", "r²SCAN response to a field in VASP, 4 runs (98 atoms): 1,769 to 2,023 s each on 16 vCPUs (AMD EPYC).", "r²SCAN+rVV10 force constants in VASP, 4 runs (98 atoms): 444 to 860 s each on 16 vCPUs (AMD EPYC, Intel Xeon).", "r²SCAN+rVV10 elastic constants in VASP, 6 runs (98 to 102 atoms): 707 to 1,344 s each on 16 vCPUs (AMD EPYC, Intel Xeon).", "HSE06 levels in VASP, 4 runs (98 atoms): 200 to 258 s each on 16 vCPUs (AMD EPYC, Intel Xeon).", "r²SCAN optical spectrum in VASP, 4 runs (98 atoms): 554 to 793 s each on 16 vCPUs (AMD EPYC)."]}